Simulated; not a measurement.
{"subject": "a clean grain boundary", "material": "Cu (fcc)", "boundary": "Σ19 (331)[1-10] symmetric tilt boundary", "method": "Plane-wave PAW DFT in our DFT code, at 0 K, without vibrations or spin–orbit coupling. The cell is a periodic bicrystal of 56 atoms, with two equivalent boundaries about 12 Å apart. r²SCAN relaxed its atoms (to 0.01 eV/Å, from a shaken start in place of the program's test for saddles) and its third vector, with the other two held at r²SCAN's bulk lattice. The boundary's energy is the bicrystal's excess over the perfect crystal, on the same k-points in the plane. The work of separation is the energy to part one boundary into two faces in the same repeat, so it has no plastic work and no larger reconstruction. The faces are as the cut leaves them, and may keep part of the boundary. r²SCAN relaxed the faces on a coarser mesh, and their energy is on the bicrystal's. The values in PBEsol and RPBE are single points on r²SCAN's structures, scaled evenly to each method's own bulk volume. The bicrystal's mesh has 120 k-points, a Gaussian smearing of 0.15 eV is extrapolated to none, and the smooth cutoff's middle is 450 eV in r²SCAN, 450 eV in PBEsol and 450 eV in RPBE. The search for lower electronic states was on for these energies.", "search": "Potentials only proposed the structures. 4,883 trials, many with annealing, varied the grains' slide and the boundary's number of atoms, in repeats of up to 7 coincidence cells. Most ran on the learned potential NEP89, and the learned potential PET-MAD ranked the best. The first two searches, which were independent, ended on the same energy. r²SCAN relaxed 7 candidates, and this is the lowest that ended soundly, or the simplest within 0.003 J/m² plus 0.7% of it. The cut is the weakest that the potential found among 41 flat and wavy ones, with the two weakest compared in r²SCAN.", "lab_check": "This sort missed its lab check, of clean boundaries in metals. The median of three of our higher-energy boundaries stood for a polycrystal. The energies were measured hot, and ours are at 0 K. Works of separation are unchecked.", "our_tests": "These are of samples from all our crystals. Of 62 boundaries searched again, about three times as long and from other seeds, 4 fell by 3 to 5% in energy and no other by over 1%. In 30, grains 1.7 times as thick changed the energy by 1.3% on average (at most 6.5%), and the excess volume by 0.03 Å (10% of its mean). Relaxing 13 again, with no symmetry and the program's own tolerances and test for saddles, left 12 within 0.5%, while one grain of the other transformed. On six, VASP's r²SCAN was within 3% of our DFT code's in the work of separation, and in the energy within 4%, or 0.003 J/m² for a twin of 0.02.", "geometry": {"relation": "The upper grain is the lower one turned by 180° about the boundary's normal.", "disorientation_deg": 26.5, "lower_grain's_directions": {"x": "[1-10]", "y": "[11-6]"}, "r²SCAN_lattice_constants_A": [3.576, 3.576, 3.576], "in_series": ["symmetric tilt about [1-10], at 153.5° (the tilt angle, which is 0° on (001))"]}, "boundary_energy_J_m2": {"r²SCAN": 0.893, "PBEsol": 0.94, "RPBE": 0.73}, "work_of_separation_J_m2": {"r²SCAN": 2.73, "PBEsol": 2.87, "RPBE": 1.88}, "agreement": "The methods agree on the sign of the boundary's energy, and span 24% of r²SCAN's value. The methods agree on the sign of the work of separation, and span 36% of r²SCAN's value.", "r²SCAN_form": {"about": "A bond joins atoms within 3.05 Å. An atom is disturbed if its nearest shells, of twelve or more atoms, lie, as a root mean square, over a tenth of the shortest bond from their places in either grain. A hole's radius is the distance from its middle to the nearest nucleus. Counts are for one boundary.", "excess_volume_A3_per_A2": 0.22, "repeat_in_coincidence_cells": 2, "repeat's_area_A2": 27.9, "the_boundary's_plane_is": "a glide plane", "disturbed_atoms_per_nm2": 43.1, "net_bonds_missing_per_nm2": 21.5, "bonds_cut_in_separation_per_nm2": 46.7, "shortest_distances_A": {"bicrystal": {"Cu–Cu": 2.39}, "bulk": {"Cu–Cu": 2.53}}, "roomiest_hole's_radius_A": {"bicrystal": 2.01, "bulk": 1.79}}, "r²SCAN_sites": {"about": "The 10 most disturbed of the boundary's unlike sites, and then the bulk's.", "columns": ["element", "height_over_the_boundary_A", "in_each_repeat", "bonds", "shortest_bond_A", "mean_bond_A", "voronoi_volume_A3", "bader_charge_e"], "rows": [["Cu", 0.92, 2, 10, 2.42, 2.48, 11.9, -0.01], ["Cu", 0.04, 2, 11, 2.39, 2.56, 12.4, 0.02], ["Cu", 1.73, 2, 10, 2.39, 2.51, 12.4, 0.01], ["Cu", 1.1, 2, 11, 2.42, 2.47, 11.2, -0.04], ["Cu", 1.76, 2, 11, 2.44, 2.5, 11.7, -0.02], ["Cu", 2.31, 2, 13, 2.53, 2.61, 12.1, 0.03], ["Cu", 3.34, 2, 12, 2.44, 2.54, 11.6, 0.01], ["Cu", 4.12, 2, 12, 2.5, 2.55, 11.7, 0.01], ["Cu", 2.72, 2, 12, 2.44, 2.51, 11.1, 0.0], ["Cu", 3.48, 2, 12, 2.44, 2.52, 11.3, 0.0], ["Cu", "bulk", null, 12, 2.53, 2.53, 11.4, 0.0]]}, "r²SCAN_other_forms": [{"repeat_in_coincidence_cells": 1, "boundary_energy_J_m2": 0.917, "excess_volume_A3_per_A2": 0.26}, {"repeat_in_coincidence_cells": 1, "boundary_energy_J_m2": 0.94, "excess_volume_A3_per_A2": 0.26}], "r²SCAN_structure": {"about": "The relaxed bicrystal, in Cartesian Å. One boundary lies at z = 11.71, and the other at about 0.", "cell": [[2.528, 0.0, 0.0], [0.0, 11.021, 0.0], [0.0, 0.0, 23.415]], "atoms": ["Cu 1.26 10.59 0.04", "Cu 1.26 7.37 0.92", "Cu 0.00 1.46 1.10", "Cu 1.26 3.48 1.73", "Cu 0.00 9.27 1.76", "Cu 0.00 5.63 2.31", "Cu 1.26 0.13 2.72", "Cu 1.26 7.70 3.34", "Cu 0.00 2.16 3.48", "Cu 1.26 4.25 4.12", "Cu 0.00 9.69 4.28", "Cu 0.00 6.26 4.92", "Cu 1.26 0.69 5.15", "Cu 0.00 2.76 5.85", "Cu 1.26 8.27 5.85", "Cu 1.26 4.82 6.56", "Cu 0.00 10.27 6.79", "Cu 0.00 6.84 7.42", "Cu 1.26 1.26 7.59", "Cu 0.00 3.35 8.22", "Cu 1.26 8.83 8.37", "Cu 1.26 5.38 8.99", "Cu 0.00 10.90 9.40", "Cu 0.00 7.26 9.94", "Cu 1.26 2.03 9.97", "Cu 0.00 4.05 10.61", "Cu 1.26 9.16 10.78", "Cu 1.26 5.94 11.67", "Cu 1.26 0.43 11.75", "Cu 1.26 3.65 12.63", "Cu 0.00 9.57 12.81", "Cu 1.26 7.54 13.44", "Cu 0.00 1.75 13.47", "Cu 0.00 5.39 14.02", "Cu 1.26 10.89 14.43", "Cu 1.26 3.32 15.05", "Cu 0.00 8.86 15.19", "Cu 1.26 6.77 15.82", "Cu 0.00 1.33 15.99", "Cu 0.00 4.76 16.63", "Cu 1.26 10.33 16.85", "Cu 0.00 8.27 17.56", "Cu 1.26 2.76 17.56", "Cu 1.26 6.20 18.27", "Cu 0.00 0.75 18.50", "Cu 0.00 4.18 19.13", "Cu 1.26 9.76 19.30", "Cu 0.00 7.67 19.93", "Cu 1.26 2.19 20.08", "Cu 1.26 5.64 20.70", "Cu 0.00 0.12 21.10", "Cu 0.00 3.76 21.65", "Cu 1.26 8.99 21.68", "Cu 0.00 6.97 22.31", "Cu 1.26 1.86 22.49", "Cu 1.26 5.08 23.37"]}, "run_times": ["search for the boundary's low forms, on the learned potential NEP89 (in LAMMPS) and the learned potential PET-MAD, 2 runs: 1,169 to 1,360 s each on 16 vCPUs (AMD EPYC, Intel Xeon).", "r²SCAN relaxation of the bulk, in our DFT code (1 atoms): 13 s on 16 vCPUs (AMD EPYC).", "r²SCAN relaxation of one form of the boundary, with single points of it and of the perfect crystal, in our DFT code, 2 runs (56 to 60 atoms): 107 to 139 s each on 16 vCPUs (AMD EPYC).", "r²SCAN relaxation of one form of the boundary, with single points of it and of the perfect crystal, in our DFT code, 5 runs (28 to 34 atoms): 108 to 178 s each on 8 vCPUs (AMD EPYC).", "search for the boundary's lowest vacancy and self-interstitial, on the search's potentials (224 atoms): 173 s on 16 vCPUs (AMD EPYC).", "r²SCAN relaxation of the boundary's supercell, in our DFT code, 2 runs (224 atoms): 32 to 92 s each on 32 vCPUs (AMD EPYC).", "search for the weakest cut, on the learned potential PET-MAD (56 atoms): 66 s on 16 vCPUs (AMD EPYC).", "r²SCAN relaxation and single point of the cleaved cell, in our DFT code, 2 runs (56 atoms): 402 s each on 16 vCPUs (AMD EPYC).", "r²SCAN single points of the bicrystal and the perfect crystal, in our DFT code, 3 runs (14 to 56 atoms): 201 to 364 s each on 16 vCPUs (AMD EPYC).", "PBEsol relaxation of the bulk, in our DFT code (1 atoms): 12 s on 16 vCPUs (AMD EPYC).", "PBEsol single points of the bicrystal and the perfect crystal, in our DFT code (56 atoms): 159 s on 16 vCPUs (AMD EPYC).", "PBEsol single point of the cleaved cell, in our DFT code (56 atoms): 185 s on 16 vCPUs (AMD EPYC).", "RPBE relaxation of the bulk, in our DFT code (1 atoms): 13 s on 16 vCPUs (AMD EPYC).", "RPBE single points of the bicrystal and the perfect crystal, in our DFT code (56 atoms): 189 s on 16 vCPUs (AMD EPYC).", "RPBE single point of the cleaved cell, in our DFT code (56 atoms): 186 s on 16 vCPUs (AMD EPYC)."]}